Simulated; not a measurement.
{"film": "amorphous InGaZnO₄", "defect": "an oxygen vacancy", "method": "Plane-wave PAW DFT in VASP 6.6.1, with the potentials In_d, Ga_d_GW, Zn, O and H, at 450 eV, in a periodic amorphous cell of about 72 metal atoms, made self-consistent at the one k-point (¼, ¼, ¼). Each run begins with a rough one in PBEsol, which in a charged cell gives a BRMIX warning, as it starts from neutral atoms. Every run is a single point at a structure that r²SCAN relaxed in our DFT code, in a cell that a learned potential had quenched. A defect's structure is a minimum from a search about one site. It needn't be the lowest there, nor its charge the stable one. The cell has one defect for about 100 O, and a uniform background cancels any charge. Its O are matched to the perfect film's by the least movement, which also names any vacant site, and a distance from the defect is from the nearest of that site and its H. r²SCAN and LAK are meta-GGAs, and HSE06 is a screened hybrid. A shift is a core electron's binding energy, as XPS sees it, less its element's mean in the perfect cell. An initial-state shift has no hole, and is that of the depth of r²SCAN's 1s level, for the metals too. A shift with the hole comes from the cost in total energy of taking an electron from one atom's O 1s, In 3d, Ga 2p or Zn 2p shell and out of the cell, while the valence electrons relax, without spin, and the atoms and the other core electrons are held. That cost less the 1s level's depth is set against its mean over eight O, or two atoms of that metal, drawn at random from the perfect cell, and the difference is added to the initial-state shift. A defect's cell is aligned with the perfect one on the levels of the half of the atoms that lie furthest from the defect. The atoms described are any hydroxyl's O, the nearest metal to any H on metal and, where electrons are trapped, the nearby metal or pair of metals whose spheres gain most s electrons in r²SCAN. Beside an H, those must also match the metals that hold the electrons in our DFT code. If that leaves no O or no metal, the most changed one is added, which is that within 4 Å whose 1s level the defect moves most, up or down. In, Ga and Zn count as bonded to O within 2.65, 2.35 and 2.5 Å, and to H within 2.45, 2.2 and 2.25, and H to O within 1.3.", "film's_making": "The film is modelled by 8 cubic, periodic and stoichiometric cells of 168 atoms, with no surface and no hydrogen of their own. A learned potential cooled each from a melt, at 10 K/ps from 1,900 to 700 K, at no pressure. r²SCAN relaxed the cells to zero pressure, though a cube keeps a shear stress of about 1 GPa, and aged them: it put a vacancy (neutral, and +2) or a proton at each O, or a hydride beside each metal atom, relaxed, undid that and relaxed again, and kept any form that was over 0.04 eV lower with no O–O or metal–metal bond. A wider search can still find lower ones. A sputtered or ALD film isn't made so, and its structure may differ.", "known_errors": "An initial-state shift can have the wrong sign beside a defect: in our first 450 or so defects, r²SCAN's hole added 0.4 to 1.0 eV at a hydroxyl, and took 0.3 to 1.0 eV from a metal with trapped electrons, 0.2 ± 0.1 from a hydride's metal and 0.1 ± 0.2 from an O beside a vacancy. Beside a charged defect that was alone, with no free carriers, the shifts would be roughly 0.2 eV higher for each positive charge and lower for each negative one, which can be 100% of them, and that isn't added. The few drawn atoms leave the zero of the shifts with a hole unsure by about 0.04 eV, or 8% of a shift of 0.5 eV. In five defects' cells, a cutoff of 600 eV or four k-points moved r²SCAN's shifts by at most 0.01 eV, or 2% of their mean size. Between gases, such shifts were within about 5% of those of PySCF with all electrons, though each metal had only two or three gases. No larger cell was tried, and no second code has repeated a film.", "lab_check": "Against hydroxyls' measured O 1s shifts in eight crystalline hydroxides and oxyhydroxides, r²SCAN's were 14% (0.16 eV) off on average, mostly too small, which passes our bar of 25%. LAK's and HSE06's were 12% off. In amorphous InGaZnO₄, ZnGa₂O₄ and ZnAl₂O₄, seven separations of O 1s from a metal's line, less the same in that metal's own oxide, were 92% (0.23 eV) off in r²SCAN, which misses that bar, though the sources themselves scatter by 0.1 to 0.3 eV. The shifts of metal–metal bonds in GaSe and InSe had the right sign and were 33% too small, but are too few for a test. No shift at a vacancy or a hydride was checked.", "series": "XPS shifts: oxygen vacancies in amorphous InGaZnO₄", "cell": {"name": "cell 1, site 77", "atoms_with_no_defect": "In24 Ga24 Zn24 O96", "side_Å": 12.93, "film's_density_g/cm³": 5.84}, "charge": "+2", "metals_about_the_vacant_site_in_the_perfect_film": "In2Zn2", "atoms_within_4_Å_of_the_defect_or_described_below,_by_their_numbers_in_this_cell,_xyz_in_Å": "the vacant site: 0.00 0.00 0.00; Zn 49: -0.46 -0.74 -2.03; O 95: 1.63 0.46 1.44; In 15: 1.50 1.66 -0.47; O 145: -2.00 -0.06 -1.21; In 8: 0.57 -1.32 1.88; O 130: -0.43 2.34 0.10; Zn 60: -2.10 1.44 0.08; O 135: -1.04 -2.45 1.12; O 144: 2.09 -2.21 0.52; O 101: 0.44 -2.39 -2.03; Zn 69: 3.30 -0.68 0.53; O 108: 3.27 0.68 -0.82; O 99: -1.01 -1.01 3.30; O 143: 0.17 0.02 -3.64; O 112: 1.13 2.55 -2.43; Zn 64: -3.26 -1.65 -0.98; Ga 31: -0.06 3.70 1.26; O 123: -3.37 1.49 1.51", "atoms": [{"line": "O 1s of atom 145", "is": "the most changed O within 4 Å", "neighbours_(and_how_many_O_each_metal_has)": "Zn at 1.88 Å (3 O), Zn at 1.98 Å (4 O), Zn at 2.05 Å (4 O), Zn at 2.12 Å (4 O)", "from_the_defect_Å": 2.34, "in_the_perfect_film": "Zn at 1.89 Å (3 O), Zn at 1.98 Å (4 O), Zn at 2.00 Å (4 O), Zn at 2.00 Å (4 O)", "moved_from_there_Å": 0.39, "initial-state_shift_in_r²SCAN_eV": 0.47, "of_which_the_change_from_the_perfect_film_eV": 0.72, "shift_with_the_hole_eV": {"r²SCAN": 0.34, "LAK": 0.33, "HSE06": 0.32}}, {"line": "Zn 2p of atom 49", "is": "the most changed metal within 4 Å", "neighbours": "O at 1.88, 1.88 and 1.89 Å; nearest metal Zn at 3.07 Å", "from_the_defect_Å": 2.21, "in_the_perfect_film": "O at 1.92, 1.93, 1.97 and 2.00 Å; nearest metal Zn at 2.98 Å", "moved_from_there_Å": 0.26, "initial-state_shift_in_r²SCAN_eV": 0.76, "of_which_the_change_from_the_perfect_film_eV": 1.12, "shift_with_the_hole_eV": {"r²SCAN": 0.49, "LAK": 0.45, "HSE06": 0.5}}], "other_atoms_within_4_Å": {"columns": "the atom (and its neighbours), its distance from the defect in Å, its initial-state shift in r²SCAN, and the change in that from the perfect film, in eV", "rows": ["O 95 (In3Zn) 2.23 0.20 0.68", "In 15 (5 O, was 6 O) 2.29 0.07 0.33", "In 8 (5 O, was 6 O) 2.37 -0.04 0.54", "O 130 (InGaZn, was InGaZn2) 2.38 0.22 0.29", "Zn 60 (4 O) 2.55 0.29 0.29", "O 135 (InGaZn) 2.89 -0.32 0.41", "O 144 (In2Zn2) 3.09 -0.16 0.30", "O 101 (In2Zn) 3.17 -0.25 0.26", "Zn 69 (5 O, was 4 O) 3.41 -0.03 0.25", "O 108 (InGaZn) 3.44 -0.09 0.24", "O 99 (In2Ga) 3.59 -0.43 0.16", "O 143 (GaZn2) 3.64 -0.31 0.27", "O 112 (InGa2Zn) 3.70 -0.08 0.10", "Zn 64 (4 O, was 3 O) 3.78 0.64 -0.18", "Ga 31 (4 O) 3.91 0.02 0.07", "O 123 (InZn3) 3.98 0.16 -0.05"]}, "initial-state_shifts_in_r²SCAN_of_the_cell's_95_O": {"mean_change_from_the_perfect_film_of_the_11_within_4_Å_eV": 0.31, "greatest_eV": {"here": 0.74, "at_the_same_sites_in_the_perfect_film": 0.9}, "number_over_+0.8_eV": {"here": 0, "at_the_same_sites_in_the_perfect_film": 1}}, "rough_addition_to_the_shifts_beside_the_defect_if_it_were_alone,_with_no_background_or_free_carriers,_as_a_point_charge_in_the_film's_calculated_static_permittivity_eV": 0.4, "mean_seconds_for_one_hole_on_16_vCPUs,_with_the_last_two_starting_from_r²SCAN's_orbitals": {"the start in PBEsol": 245, "r²SCAN": 314, "LAK": 331, "HSE06": 2204}, "run_times": ["r²SCAN ground state, with core levels and field gradients, in VASP, 2 runs (167 to 168 atoms): 577 to 947 s each on 16 vCPUs (AMD EPYC).", "single points with a core hole in r²SCAN, then LAK, then HSE06, in VASP, 2 runs (167 atoms): 2,850 to 3,342 s each on 16 vCPUs (Intel Xeon).", "LAK ground state, with core levels and field gradients, in VASP (167 atoms): 691 s on 16 vCPUs (Intel Xeon).", "HSE06 ground state, with core levels and field gradients, in VASP (167 atoms): 3,188 s on 16 vCPUs (AMD EPYC)."]}